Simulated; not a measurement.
{"material": "amorphous Nb₀.₈Ta₀.₂O₂.₁₄N₀.₂₄ on Si", "family": "amorphous insulators on silicon, germanium and other cubic channels", "design": {"channel": "Si", "host": "Nb", "guest": "Ta", "share": 0.2, "nitrogen": 0.1}, "what": "one periodic stack of amorphous Nb₀.₈Ta₀.₂O₂.₁₄N₀.₂₄ and Si(001), with two interfaces", "formula": "Nb27Ta7N10O86Si88", "method": "A stack is periodic, with two abrupt interfaces on Si(001), and has no native oxide, interlayer, hydrogen or fixed charge. The insulator has just enough extra anions to take the electrons of the faces' cut bonds. The insulator was melted and quenched between the faces by the learned potential PET-MAD, with every mass set to 25 u, under restraints that keep the channel whole, its back bonds free of anions, the anions apart and the film unpolarised. Then r²SCAN relaxed it for up to about eight steps at one k-point, with the channel's inner planes held, and lined up the two sides by the potentials at their atoms. The insulator's edges are medians over 6 cells of the glass alone, which PET-MAD quenched and r²SCAN relaxed. They are from PBE0 with 1/ε∞ of exact exchange, in one snapshot of PET-MAD's zero-point and 300 K vibrations. The channel's edges are HSE06's at r²SCAN's lattice, with the valence edge raised as spin–orbit coupling raises r²SCAN's. The code is our DFT code, but for the channel's lattice and spin–orbit shift and the glass's ε∞, which are VASP's.", "check_against_measurements": {"summary": "This method failed its check, against internal photoemission from one group on 12 channels and photoemission from seven groups on silicon. Between channels, a change in the insulator's conduction edge over the channel's valence edge was 0.68 eV off (root mean square), where 0.5 was allowed and predicting no change gives 0.70. A change of insulator was 0.69 eV off for electrons, against 0.64, and 0.87 for holes, against 0.92. Without silica, both were about twice as far off as predicting no change. Against internal photoemission, the conduction edges of insulators other than silica lay 0.5 eV too low on silicon, on average, and 0.5 eV too high on germanium. Barriers for holes were 0.7 eV too high on average, and Al₂O₃'s and HfO₂'s on silicon 0.9 to 2.3 eV too high. Nine of the alloy channels weren't compared, SiGe among them. The channel's gap, which the barrier for electrons subtracts, is unchecked, as are the density, the permittivity and the bonds.", "properties": {}}, "caveats": ["The potential feels no long-range field, and it sets where the ions near the interface end up, and so the interface's dipole. Melting eight pairs again in r²SCAN moved their mean barriers by up to 0.7 eV, and the standard errors leave that out.", "A stack has a gap if r²SCAN gives it over 0.3 eV at its one k-point. The others are averaged in, and the mean is unsound if they are the majority.", "By our own rule, a cell is partly crystallised if its cations' strongest Bragg peak is over half a perfect crystal's. Glassy ones have 0.15 to 0.4 of it, and some lie between.", "The hybrid's gaps of these glasses can miss those of real films by about 2 eV either way. Silica's is 9.9 eV against a measured 8.9 (Afanas'ev and Stesmans, 2000)."], "this_stack": {"electron_barrier_ev": 0.178, "hole_barrier_ev": 3.128, "r2scan_gap_at_one_k_point_ev": 0.546}, "mean_of_all_stacks": {"electron_barrier_ev": null, "hole_barrier_ev": null, "percent_with_a_gap": 20.0}, "partly_crystallised": false, "strongest_bragg_peak_of_the_cations": 0.426, "mean_atom_of_the_channel_faces": {"bonds_to_insulator_anions": 2.0, "bonds_to_insulator_cations": 0.0, "bonds_along_the_face": 0.0, "share_with_under_four_bonds": 0.0}, "largest_force_left_ev_angstrom": 0.062, "quench_ps": 14.1, "structure_from_learned_potential": {"lattice_angstrom": [[10.88, 0.0, 0.0], [0.0, 10.88, 0.0], [0.0, 0.0, 35.717]], "sites_fractional": [["Si", 0.0155, 0.0049, 0.3808], ["Si", 0.2192, 0.2158, 0.3798], ["Si", 0.0159, 0.5295, 0.3801], ["Si", 0.2232, 0.7359, 0.3865], ["Si", 0.5165, 0.0275, 0.3785], ["Si", 0.7425, 0.2136, 0.3785], ["Si", 0.5174, 0.5164, 0.3849], ["Si", 0.7214, 0.7277, 0.3806], ["Si", 0.1219, 0.3762, 0.3453], ["Si", 0.3703, 0.1262, 0.3405], ["Si", 0.1277, 0.8705, 0.3429], ["Si", 0.3705, 0.624, 0.3479], ["Si", 0.6294, 0.373, 0.3464], ["Si", 0.879, 0.1111, 0.3404], ["Si", 0.6164, 0.8715, 0.3436], ["Si", 0.8716, 0.6294, 0.3421], ["Si", 0.9993, 0.2501, 0.3053], ["Si", 0.2493, 0.9961, 0.304], ["Si", 0.999, 0.7516, 0.3044], ["Si", 0.2507, 0.4988, 0.3068], ["Si", 0.5014, 0.2545, 0.3054], ["Si", 0.7454, 0.9929, 0.3043], ["Si", 0.492, 0.7462, 0.3061], ["Si", 0.7493, 0.4975, 0.3055], ["Si", 0.125, 0.125, 0.2665], ["Si", 0.375, 0.375, 0.2665], ["Si", 0.125, 0.625, 0.2665], ["Si", 0.375, 0.875, 0.2665], ["Si", 0.625, 0.125, 0.2665], ["Si", 0.875, 0.375, 0.2665], ["Si", 0.625, 0.625, 0.2665], ["Si", 0.875, 0.875, 0.2665], ["Si", 0.0, 0.0, 0.2285], ["Si", 0.25, 0.25, 0.2285], ["Si", 0.0, 0.5, 0.2285], ["Si", 0.25, 0.75, 0.2285], ["Si", 0.5, 0.0, 0.2285], ["Si", 0.75, 0.25, 0.2285], ["Si", 0.5, 0.5, 0.2285], ["Si", 0.75, 0.75, 0.2285], ["Si", 0.125, 0.375, 0.1904], ["Si", 0.375, 0.125, 0.1904], ["Si", 0.125, 0.875, 0.1904], ["Si", 0.375, 0.625, 0.1904], ["Si", 0.625, 0.375, 0.1904], ["Si", 0.875, 0.125, 0.1904], ["Si", 0.625, 0.875, 0.1904], ["Si", 0.875, 0.625, 0.1904], ["Si", 0.0, 0.25, 0.1523], ["Si", 0.25, 0.0, 0.1523], ["Si", 0.0, 0.75, 0.1523], ["Si", 0.25, 0.5, 0.1523], ["Si", 0.5, 0.25, 0.1523], ["Si", 0.75, 0.0, 0.1523], ["Si", 0.5, 0.75, 0.1523], ["Si", 0.75, 0.5, 0.1523], ["Si", 0.125, 0.125, 0.1142], ["Si", 0.375, 0.375, 0.1142], ["Si", 0.125, 0.625, 0.1142], ["Si", 0.375, 0.875, 0.1142], ["Si", 0.625, 0.125, 0.1142], ["Si", 0.875, 0.375, 0.1142], ["Si", 0.625, 0.625, 0.1142], ["Si", 0.875, 0.875, 0.1142], ["Si", 0.9993, 0.0071, 0.0731], ["Si", 0.2466, 0.2487, 0.0744], ["Si", 0.0026, 0.5026, 0.0762], ["Si", 0.2525, 0.7521, 0.0733], ["Si", 0.5024, 0.9948, 0.0758], ["Si", 0.7497, 0.25, 0.0761], ["Si", 0.5017, 0.4999, 0.0774], ["Si", 0.75, 0.7505, 0.0777], ["Si", 0.1225, 0.3821, 0.0357], ["Si", 0.3788, 0.119, 0.0383], ["Si", 0.1294, 0.883, 0.0344], ["Si", 0.3919, 0.6267, 0.0371], ["Si", 0.6247, 0.376, 0.0395], ["Si", 0.8703, 0.1382, 0.0335], ["Si", 0.626, 0.8648, 0.0378], ["Si", 0.8782, 0.6332, 0.0401], ["Si", 0.9587, 0.3056, 0.9966], ["Si", 0.2662, 0.999, 0.995], ["Si", 0.9721, 0.7826, 0.0003], ["Si", 0.2854, 0.482, 0.0023], ["Si", 0.4829, 0.2659, 0.0018], ["Si", 0.7573, 0.9829, 0.0011], ["Si", 0.5548, 0.7029, 0.9957], ["Si", 0.7522, 0.5058, 0.0042], ["O", 0.2975, 0.7204, 0.5758], ["O", 0.2104, 0.1037, 0.6862], ["Nb", 0.5269, 0.3904, 0.8611], ["Ta", 0.3939, 0.8491, 0.9211], ["O", 0.8304, 0.9456, 0.4854], ["O", 0.8299, 0.7986, 0.6351], ["Nb", 0.2122, 0.3024, 0.8334], ["O", 0.8882, 0.5495, 0.6559], ["N", 0.6633, 0.5994, 0.9753], ["O", 0.534, 0.2057, 0.9634], ["O", 0.0175, 0.2811, 0.9556], ["N", 0.4793, 0.2438, 0.4773], ["Nb", 0.9753, 0.3479, 0.7669], ["Ta", 0.1499, 0.2057, 0.93], ["O", 0.2591, 0.9404, 0.8965], ["O", 0.898, 0.1908, 0.7744], ["O", 0.814, 0.2299, 0.4188], ["O", 0.453, 0.0185, 0.4207], ["O", 0.3313, 0.0633, 0.7642], ["O", 0.858, 0.3199, 0.8721], ["Ta", 0.1164, 0.9845, 0.8704], ["O", 0.2448, 0.3529, 0.9253], ["O", 0.8863, 0.4175, 0.4977], ["O", 0.2218, 0.6465, 0.8326], ["Ta", 0.3098, 0.8997, 0.7806], ["O", 0.1851, 0.8056, 0.7617], ["Nb", 0.1026, 0.9776, 0.6665], ["O", 0.6193, 0.6243, 0.3923], ["O", 0.5886, 0.3929, 0.7521], ["O", 0.0136, 0.6573, 0.7771], ["O", 0.8892, 0.9465, 0.7296], ["N", 0.6582, 0.6425, 0.7427], ["Nb", 0.535, 0.5534, 0.6361], ["Ta", 0.2372, 0.5233, 0.9112], ["N", 0.6496, 0.8595, 0.697], ["O", 0.0553, 0.784, 0.4735], ["O", 0.6864, 0.4411, 0.4477], ["O", 0.6484, 0.499, 0.6825], ["Nb", 0.2226, 0.1748, 0.7346], ["O", 0.6282, 0.1219, 0.3876], ["O", 0.7798, 0.195, 0.9338], ["Nb", 0.6245, 0.534, 0.7853], ["O", 0.0242, 0.8405, 0.8813], ["O", 0.7217, 0.0707, 0.878], ["O", 0.5216, 0.7388, 0.885], ["O", 0.8716, 0.8905, 0.9929], ["Nb", 0.3977, 0.6722, 0.8479], ["O", 0.4837, 0.6897, 0.6629], ["O", 0.5007, 0.9848, 0.9115], ["N", 0.6348, 0.5125, 0.8855], ["O", 0.8534, 0.409, 0.9866], ["O", 0.0988, 0.8415, 0.6956], ["O", 0.1721, 0.9679, 0.8207], ["O", 0.1684, 0.9307, 0.6191], ["O", 0.2554, 0.8021, 0.4267], ["O", 0.288, 0.2333, 0.4211], ["O", 0.3522, 0.291, 0.7263], ["Nb", 0.0009, 0.0577, 0.7903], ["O", 0.4314, 0.8314, 0.7466], ["O", 0.8179, 0.6792, 0.4859], ["O", 0.1526, 0.4347, 0.8617], ["O", 0.9707, 0.0824, 0.8442], ["O", 0.5184, 0.7497, 0.9527], ["O", 0.3883, 0.5048, 0.8801], ["O", 0.5497, 0.2548, 0.8903], ["O", 0.6873, 0.5985, 0.6147], ["O", 0.3807, 0.3708, 0.9923], ["Ta", 0.8616, 0.1589, 0.8892], ["Ta", 0.8054, 0.4867, 0.8573], ["O", 0.2579, 0.5552, 0.9636], ["O", 0.7707, 0.7897, 0.4183], ["O", 0.681, 0.0045, 0.9627], ["Nb", 0.5198, 0.4133, 0.4747], ["O", 0.1418, 0.4297, 0.7899], ["O", 0.0254, 0.7071, 0.594], ["O", 0.4192, 0.5636, 0.7248], ["N", 0.8694, 0.4417, 0.7367], ["N", 0.9394, 0.4722, 0.417], ["N", 0.4842, 0.5727, 0.8144], ["O", 0.6344, 0.4609, 0.5159], ["O", 0.4552, 0.5421, 0.5886], ["O", 0.4026, 0.4967, 0.5045], ["O", 0.7477, 0.5946, 0.8177], ["O", 0.099, 0.0312, 0.7474], ["O", 0.9305, 0.4301, 0.8141], ["Nb", 0.9502, 0.7027, 0.9074], ["O", 0.3388, 0.8921, 0.97], ["Nb", 0.8588, 0.6465, 0.6148], ["O", 0.3148, 0.7286, 0.5016], ["O", 0.148, 0.8804, 0.5345], ["Nb", 0.8869, 0.8324, 0.4575], ["Nb", 0.4726, 0.4151, 0.7128], ["O", 0.1902, 0.1757, 0.8728], ["Nb", 0.8189, 0.8698, 0.6878], ["N", 0.2178, 0.1069, 0.9648], ["Nb", 0.4186, 0.6284, 0.5419], ["Nb", 0.7857, 0.5471, 0.5161], ["Nb", 0.0746, 0.5686, 0.8175], ["Nb", 0.0077, 0.8113, 0.7467], ["O", 0.6603, 0.3832, 0.8261], ["O", 0.016, 0.085, 0.9111], ["O", 0.1134, 0.1157, 0.3911], ["O", 0.1187, 0.63, 0.3946], ["Nb", 0.1558, 0.8089, 0.5805], ["O", 0.4635, 0.4658, 0.4251], ["O", 0.9954, 0.7355, 0.9578], ["O", 0.2803, 0.0124, 0.48], ["O", 0.9534, 0.8912, 0.7928], ["O", 0.9694, 0.9374, 0.4181], ["O", 0.1392, 0.1994, 0.7949], ["O", 0.9405, 0.0058, 0.66], ["Nb", 0.7984, 0.56, 0.7067], ["Nb", 0.8432, 0.3786, 0.446], ["O", 0.9486, 0.6135, 0.8546], ["O", 0.5559, 0.7019, 0.5345], ["Nb", 0.2154, 0.8391, 0.4798], ["O", 0.8481, 0.5799, 0.5624], ["N", 0.8856, 0.7217, 0.7128], ["Nb", 0.6549, 0.654, 0.9185], ["O", 0.7792, 0.7724, 0.911], ["O", 0.0776, 0.5808, 0.9124], ["O", 0.8307, 0.5581, 0.9094], ["O", 0.3777, 0.3188, 0.8302], ["O", 0.093, 0.2898, 0.7296], ["Nb", 0.3756, 0.1294, 0.4536], ["O", 0.3021, 0.7036, 0.9035], ["Nb", 0.6161, 0.1138, 0.9247], ["O", 0.455, 0.4133, 0.6585], ["O", 0.3893, 0.8308, 0.8235], ["Nb", 0.5384, 0.7414, 0.7148]]}, "structure_after_r2scan": {"lattice_angstrom": [[10.88, 0.0, 0.0], [0.0, 10.88, 0.0], [0.0, 0.0, 35.717]], "sites_fractional": [["Si", 0.0144, 0.0051, 0.3804], ["Si", 0.2183, 0.2147, 0.379], ["Si", 0.017, 0.5289, 0.3797], ["Si", 0.2242, 0.7337, 0.3848], ["Si", 0.5161, 0.0298, 0.3778], ["Si", 0.7415, 0.2143, 0.377], ["Si", 0.5197, 0.5165, 0.3835], ["Si", 0.7214, 0.728, 0.3805], ["Si", 0.1223, 0.376, 0.3452], ["Si", 0.3697, 0.1264, 0.3401], ["Si", 0.1274, 0.8709, 0.343], ["Si", 0.3716, 0.6231, 0.3473], ["Si", 0.6303, 0.3738, 0.3458], ["Si", 0.8788, 0.1114, 0.3399], ["Si", 0.6169, 0.8723, 0.3439], ["Si", 0.8722, 0.6304, 0.3425], ["Si", 0.9999, 0.2501, 0.305], ["Si", 0.2488, 0.9956, 0.3038], ["Si", 0.999, 0.7516, 0.3043], ["Si", 0.2507, 0.4984, 0.3063], ["Si", 0.5018, 0.2547, 0.3051], ["Si", 0.7452, 0.993, 0.3041], ["Si", 0.4932, 0.7467, 0.3058], ["Si", 0.7505, 0.4988, 0.3052], ["Si", 0.125, 0.125, 0.2665], ["Si", 0.375, 0.375, 0.2665], ["Si", 0.125, 0.625, 0.2665], ["Si", 0.375, 0.875, 0.2665], ["Si", 0.625, 0.125, 0.2665], ["Si", 0.875, 0.375, 0.2665], ["Si", 0.625, 0.625, 0.2665], ["Si", 0.875, 0.875, 0.2665], ["Si", 0.0, 0.0, 0.2285], ["Si", 0.25, 0.25, 0.2285], ["Si", 0.0, 0.5, 0.2285], ["Si", 0.25, 0.75, 0.2285], ["Si", 0.5, 0.0, 0.2285], ["Si", 0.75, 0.25, 0.2285], ["Si", 0.5, 0.5, 0.2285], ["Si", 0.75, 0.75, 0.2285], ["Si", 0.125, 0.375, 0.1904], ["Si", 0.375, 0.125, 0.1904], ["Si", 0.125, 0.875, 0.1904], ["Si", 0.375, 0.625, 0.1904], ["Si", 0.625, 0.375, 0.1904], ["Si", 0.875, 0.125, 0.1904], ["Si", 0.625, 0.875, 0.1904], ["Si", 0.875, 0.625, 0.1904], ["Si", 0.0, 0.25, 0.1523], ["Si", 0.25, 0.0, 0.1523], ["Si", 0.0, 0.75, 0.1523], ["Si", 0.25, 0.5, 0.1523], ["Si", 0.5, 0.25, 0.1523], ["Si", 0.75, 0.0, 0.1523], ["Si", 0.5, 0.75, 0.1523], ["Si", 0.75, 0.5, 0.1523], ["Si", 0.125, 0.125, 0.1142], ["Si", 0.375, 0.375, 0.1142], ["Si", 0.125, 0.625, 0.1142], ["Si", 0.375, 0.875, 0.1142], ["Si", 0.625, 0.125, 0.1142], ["Si", 0.875, 0.375, 0.1142], ["Si", 0.625, 0.625, 0.1142], ["Si", 0.875, 0.875, 0.1142], ["Si", 0.9988, 0.0065, 0.0734], ["Si", 0.2463, 0.2485, 0.0746], ["Si", 0.0026, 0.5026, 0.0762], ["Si", 0.2522, 0.7525, 0.0736], ["Si", 0.502, 0.9949, 0.076], ["Si", 0.7494, 0.2501, 0.0762], ["Si", 0.5011, 0.5, 0.0775], ["Si", 0.7497, 0.7504, 0.0779], ["Si", 0.1219, 0.381, 0.0355], ["Si", 0.3781, 0.1186, 0.0385], ["Si", 0.1275, 0.8814, 0.0344], ["Si", 0.3898, 0.6268, 0.0371], ["Si", 0.6238, 0.3759, 0.0396], ["Si", 0.8698, 0.1373, 0.0337], ["Si", 0.6243, 0.8638, 0.0378], ["Si", 0.8771, 0.6323, 0.0402], ["Si", 0.9571, 0.3043, 0.9973], ["Si", 0.2634, 0.9992, 0.9961], ["Si", 0.9691, 0.7816, 0.001], ["Si", 0.2849, 0.4808, 0.0028], ["Si", 0.4815, 0.2664, 0.0027], ["Si", 0.7577, 0.9812, 0.0021], ["Si", 0.5518, 0.7028, 0.9967], ["Si", 0.7515, 0.5051, 0.0047], ["O", 0.2823, 0.717, 0.5745], ["O", 0.1988, 0.1016, 0.6856], ["Nb", 0.5235, 0.3872, 0.8618], ["Ta", 0.3915, 0.8497, 0.9221], ["O", 0.8321, 0.9381, 0.4866], ["O", 0.826, 0.7908, 0.6362], ["Nb", 0.209, 0.2988, 0.8336], ["O", 0.8832, 0.5441, 0.6558], ["N", 0.6616, 0.6007, 0.9759], ["O", 0.532, 0.205, 0.964], ["O", 0.0142, 0.2792, 0.9556], ["N", 0.4779, 0.2482, 0.4763], ["Nb", 0.9697, 0.3456, 0.7674], ["Ta", 0.1466, 0.2041, 0.9306], ["O", 0.2556, 0.9394, 0.8966], ["O", 0.8951, 0.1888, 0.7753], ["O", 0.815, 0.2287, 0.4171], ["O", 0.4531, 0.0208, 0.4203], ["O", 0.3231, 0.0577, 0.7634], ["O", 0.8535, 0.3191, 0.8724], ["Ta", 0.1123, 0.9825, 0.8711], ["O", 0.2419, 0.3511, 0.9248], ["O", 0.8908, 0.4065, 0.4971], ["O", 0.2176, 0.6444, 0.8329], ["Ta", 0.3019, 0.8957, 0.7803], ["O", 0.1769, 0.8043, 0.7605], ["Nb", 0.0901, 0.9769, 0.665], ["O", 0.6201, 0.6241, 0.3923], ["O", 0.582, 0.3884, 0.7524], ["O", 0.0088, 0.655, 0.7777], ["O", 0.8821, 0.9399, 0.7289], ["N", 0.6515, 0.6365, 0.7427], ["Nb", 0.5239, 0.5514, 0.6348], ["Ta", 0.2354, 0.5213, 0.9117], ["N", 0.6425, 0.8491, 0.6971], ["O", 0.0582, 0.7819, 0.4708], ["O", 0.6895, 0.4401, 0.4482], ["O", 0.6393, 0.493, 0.6831], ["Nb", 0.2163, 0.1728, 0.7337], ["O", 0.6267, 0.125, 0.3873], ["O", 0.7778, 0.1962, 0.9345], ["Nb", 0.6199, 0.5285, 0.7859], ["O", 0.0204, 0.8386, 0.882], ["O", 0.72, 0.069, 0.8791], ["O", 0.519, 0.7391, 0.8852], ["O", 0.8711, 0.8903, 0.9915], ["Nb", 0.3945, 0.6735, 0.8489], ["O", 0.4726, 0.6836, 0.6637], ["O", 0.4972, 0.984, 0.9125], ["N", 0.6315, 0.5084, 0.8867], ["O", 0.8525, 0.4081, 0.9869], ["O", 0.0861, 0.8415, 0.6946], ["O", 0.1653, 0.9651, 0.8206], ["O", 0.1533, 0.9292, 0.618], ["O", 0.2599, 0.8016, 0.4248], ["O", 0.2878, 0.2353, 0.4203], ["O", 0.3481, 0.284, 0.7251], ["Nb", 0.9977, 0.0545, 0.791], ["O", 0.4246, 0.8237, 0.7473], ["O", 0.8266, 0.673, 0.4875], ["O", 0.1489, 0.4316, 0.8612], ["O", 0.9664, 0.0804, 0.8448], ["O", 0.5142, 0.747, 0.953], ["O", 0.385, 0.5038, 0.8797], ["O", 0.5461, 0.2528, 0.8912], ["O", 0.6791, 0.5977, 0.6157], ["O", 0.3807, 0.3712, 0.9915], ["Ta", 0.8589, 0.1577, 0.8899], ["Ta", 0.8013, 0.4857, 0.8581], ["O", 0.2575, 0.5533, 0.9634], ["O", 0.7661, 0.7872, 0.4195], ["O", 0.6805, 0.004, 0.9634], ["Nb", 0.5216, 0.4168, 0.4732], ["O", 0.1365, 0.4269, 0.7898], ["O", 0.0116, 0.7069, 0.5923], ["O", 0.4116, 0.5553, 0.7249], ["N", 0.8608, 0.4392, 0.7374], ["N", 0.9407, 0.4711, 0.4168], ["N", 0.4815, 0.5747, 0.8144], ["O", 0.6353, 0.4682, 0.5156], ["O", 0.4441, 0.546, 0.5886], ["O", 0.405, 0.5023, 0.5034], ["O", 0.743, 0.5912, 0.8183], ["O", 0.0904, 0.0308, 0.7473], ["O", 0.9265, 0.4267, 0.8139], ["Nb", 0.9471, 0.7001, 0.9083], ["O", 0.3349, 0.8912, 0.9705], ["Nb", 0.8528, 0.638, 0.6142], ["O", 0.3137, 0.7357, 0.5011], ["O", 0.138, 0.8786, 0.5329], ["Nb", 0.8871, 0.8294, 0.4568], ["Nb", 0.4696, 0.4097, 0.7122], ["O", 0.1849, 0.1734, 0.8728], ["Nb", 0.8103, 0.8644, 0.6868], ["N", 0.2151, 0.1062, 0.9653], ["Nb", 0.4103, 0.6336, 0.5405], ["Nb", 0.7929, 0.5365, 0.5156], ["Nb", 0.0718, 0.5666, 0.8175], ["Nb", 0.9979, 0.8087, 0.746], ["O", 0.6554, 0.3806, 0.8264], ["O", 0.0132, 0.0815, 0.9117], ["O", 0.1126, 0.1156, 0.3914], ["O", 0.1199, 0.6292, 0.3945], ["Nb", 0.1427, 0.8081, 0.5783], ["O", 0.4661, 0.4652, 0.4238], ["O", 0.9927, 0.731, 0.9583], ["O", 0.2749, 0.0146, 0.478], ["O", 0.9485, 0.8889, 0.7926], ["O", 0.9655, 0.939, 0.4179], ["O", 0.1364, 0.1973, 0.7949], ["O", 0.9284, 0.0078, 0.6604], ["Nb", 0.7897, 0.5544, 0.7062], ["Nb", 0.8462, 0.3741, 0.445], ["O", 0.945, 0.6098, 0.8548], ["O", 0.5453, 0.7121, 0.5368], ["Nb", 0.2149, 0.842, 0.4766], ["O", 0.8448, 0.5586, 0.5644], ["N", 0.8772, 0.7162, 0.7128], ["Nb", 0.6523, 0.6532, 0.9196], ["O", 0.7766, 0.7715, 0.9124], ["O", 0.076, 0.5792, 0.9121], ["O", 0.8276, 0.5572, 0.91], ["O", 0.3745, 0.3157, 0.8307], ["O", 0.0878, 0.2883, 0.7298], ["Nb", 0.3749, 0.1318, 0.4527], ["O", 0.3001, 0.7031, 0.9031], ["Nb", 0.6154, 0.1126, 0.9264], ["O", 0.4488, 0.4103, 0.6577], ["O", 0.3822, 0.8294, 0.8236], ["Nb", 0.5297, 0.7327, 0.7153]]}, "definitions": "The barrier for holes is the channel's valence edge less the insulator's, and that for electrons is the insulator's conduction edge less the channel's. By our own rule, the glass's valence edge passes over one filled level for every 20 anions, which in oxides usually puts it 0.2 to 0.7 eV under the highest, and with nitrogen can put it further. Its conduction edge passes over up to as many empty levels that are spread over fewer than ten atoms.", "notes_on_the_results": {"why_null": "Most of this design's stacks have no gap, so charge can cross their interfaces and pin the line-up. The mean barriers are left null, as are those of each stack with no gap."}, "run_times": ["r²SCAN and HSE06 on the channel's crystal in our DFT code (8 atoms): 26 s on 16 vCPUs (Intel Xeon).", "melt, quench and vibrations of the glass with PET-MAD, 6 runs (101 atoms): 965 to 2,262 s each on 4 vCPUs (AMD EPYC, Intel Xeon).", "r²SCAN relaxation of the glass in our DFT code, 6 runs (101 atoms): 347 to 803 s each on 16 vCPUs (AMD EPYC, Intel Xeon).", "levels of the glass in our DFT code, once with HSE06 and twice with dielectric-dependent PBE0, 6 runs (101 atoms): 312 to 714 s each on 16 vCPUs (AMD EPYC, Intel Xeon).", "melt and quench of the insulator on the channel with PET-MAD, 10 runs (218 atoms): 472 to 1,158 s each on 16 vCPUs (AMD EPYC, Intel Xeon).", "r²SCAN relaxation of the stack in our DFT code, 10 runs (218 atoms): 178 to 556 s each on 16 vCPUs (AMD EPYC, Intel Xeon)."]}